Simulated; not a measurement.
{"formula": "HfFe4Cu", "space_group": "F-43m", "property": "plasma frequency and Fermi velocity", "method": {"name": "r²SCAN", "program": "The DFT code and BoltzTraP2 26.3.1", "known_error": "In our tests on 28 metals, its plasma frequencies missed the measured ones by 13% in the median and were mostly too high, most of all in the magnets Fe and FeSn, at 1.7 and 2.6 times the measured."}, "notes": ["BoltzTraP2 interpolated the bands from 104 irreducible k-points. The sums over the Fermi surface are at 300 K, without spin–orbit coupling. The plasma frequency is Drude's, unscreened. All electrons are taken to have one mean free path λ, which isn't calculated. Correlations that make electrons heavier are left out.", "These are the figures of the magnetic order that is given, and can change much with that order.", "The remaining notes are on the crystal's structure and ground state.", "r²SCAN puts the magnetic metals Cr, Fe and Co too low in energy beside many of their compounds, so one that has been made can seem unstable, most of all where that element is among its competing phases.", "r²SCAN can give a metal moments that are too large, or that the real one lacks, and can choose the wrong order."], "structure": {"cell": {"a": 6.851}, "sites": [["Hf", "4a", 0, 0, 0], ["Fe", "16e", 0.6257, 0.6257, 0.6257], ["Cu", "4c", 0.25, 0.25, 0.25]], "relaxed_in": "r²SCAN", "starting_structure": "a calculated one from the Alexandria database"}, "values": {"plasma_frequency_eV": 3.55, "rms_fermi_velocity_1e5_m_per_s": 4.22, "resistivity_times_mean_free_path_1e-16_ohm_m2": 18.8, "spin_polarisation_of_current_percent": 54}, "ground_state": {"method": "r²SCAN", "program": "dft", "energy_above_hull_meV_per_atom": 133, "magnetic_order": "ferromagnetic"}, "notes_on_the_results": {"notes": ["The mean plasma frequency is 3.11 eV for the majority spin and 1.70 eV for the minority spin, which add in squares. In these sums the two spins have 0.16 and 0.20 states per eV and atom, with root-mean-square velocities of 5.58 and 2.70 × 10⁵ m/s. With one relaxation time, the current's spin polarisation is 54%, in favour of the majority spin."]}, "run_times": {"this_property": ["r²SCAN single point with band energies, 2 runs (6 atoms, 10×10×10 k-mesh, spin-polarised): 43 s (bands at 45 k-points) and 57 s (bands at 104 k-points) on 4 vCPUs (Intel Xeon).", "r²SCAN single point with band energies (6 atoms, 10×10×10 k-mesh, bands at 320 k-points, spin-polarised): 23 s on 16 vCPUs (Intel Xeon).", "BoltzTraP2, band interpolation and Boltzmann transport, 2 runs (6 atoms): 13 s (12 bands, 45 irreducible k-points) and 14 s (13 bands, 104 irreducible k-points) on 4 vCPUs (Intel Xeon).", "Together these used 15 vCPU-minutes."]}}